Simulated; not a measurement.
{"series": "Dopants on 6.25% of the Ti sites of cubic SrTiO₃ (1.0×10²¹ cm⁻³)", "what_changes": "the dopant", "about": "These values are gathered from the members' own records, and the series may have further members that aren't given here. A pair of members is compared in the methods that have both. The methods disagree on it if two put it in opposite orders, each by more than any stated margin, and it's otherwise too close to tell if one is within that margin. Signs are counted likewise. A percentage is null where the mean size is within the margin. Agreement between methods doesn't show that they're right.", "quantities": [{"quantity": "free electrons for each dopant, with holes negative", "methods_and_checks": ["Plane-wave PAW calculations in VASP 6.6.1 (our patched build) of ordered supercells with the undoped lattice, on r²SCAN's structures (with rVV10 in a layered host), with no spin–orbit coupling. Our own script unfolds their bands onto the host's."], "members": [{"member": "Si", "HSE06": 0.0, "r²SCAN": 0.0, "TASK": 0.0, "LAK": 0.0}, {"member": "Ge", "HSE06": 0.0, "r²SCAN": 0.0, "TASK": 0.0, "LAK": 0.0}, {"member": "Zr", "note": "Some starts went lower by distorting the host throughout the cell, and those forms weren't taken.", "HSE06": 0.0, "r²SCAN": 0.0, "TASK": 0.0, "LAK": 0.0}, {"member": "Nb", "note": "Some starts went lower by distorting the host throughout the cell, and those forms weren't taken.", "HSE06": 1.0, "r²SCAN": 1.0, "TASK": 1.0, "LAK": 1.0}, {"member": "Mo", "note": "Another site or form lies close, and the other methods might prefer it. In r²SCAN, TASK and LAK it has a moment. In r²SCAN, TASK and LAK its carriers are neither clearly free nor clearly bound. In r²SCAN, TASK and LAK a band edge isn't well defined."}, {"member": "Sn", "note": "Some starts went lower by distorting the host throughout the cell, and those forms weren't taken.", "HSE06": 0.0, "r²SCAN": 0.0, "TASK": 0.0, "LAK": 0.0}, {"member": "Sb", "note": "Some starts went lower by distorting the host throughout the cell, and those forms weren't taken.", "HSE06": 1.0, "r²SCAN": 1.0, "TASK": 1.0, "LAK": 1.0}, {"member": "Ce", "note": "Some starts went lower by distorting the host throughout the cell, and those forms weren't taken.", "HSE06": 0.0, "r²SCAN": 0.0, "TASK": 0.0, "LAK": 0.0}, {"member": "Hf", "note": "Some starts went lower by distorting the host throughout the cell, and those forms weren't taken.", "HSE06": 0.0, "r²SCAN": 0.0, "TASK": 0.0, "LAK": 0.0}, {"member": "Ta", "note": "Some starts went lower by distorting the host throughout the cell, and those forms weren't taken.", "HSE06": 1.0, "r²SCAN": 1.0, "TASK": 1.0, "LAK": 1.0}, {"member": "W", "r²SCAN": 2.0, "TASK": 2.0, "LAK": 2.0}], "agreement": {"margin": 0.15, "all methods": {"on_each_member's_sign": {"agree": 4, "disagree": 0, "too_close_to_tell": 6}, "on_each_pair's_order": {"agree": 27, "disagree": 0, "too_close_to_tell": 18}}, "TASK against r²SCAN": {"on_each_member's_sign": {"agree": 4, "disagree": 0, "too_close_to_tell": 6}, "on_each_pair's_order": {"agree": 27, "disagree": 0, "too_close_to_tell": 18}, "mean_difference": 0.0, "mean_absolute_difference_as_percent_of_the_mean_size": 0.0, "mean_absolute_difference_in_changes_between_members_as_percent_of_their_mean_size": 0.0}, "LAK against r²SCAN": {"on_each_member's_sign": {"agree": 4, "disagree": 0, "too_close_to_tell": 6}, "on_each_pair's_order": {"agree": 27, "disagree": 0, "too_close_to_tell": 18}, "mean_difference": 0.0, "mean_absolute_difference_as_percent_of_the_mean_size": 0.0, "mean_absolute_difference_in_changes_between_members_as_percent_of_their_mean_size": 0.0}, "HSE06 against r²SCAN": {"on_each_member's_sign": {"agree": 3, "disagree": 0, "too_close_to_tell": 6}, "on_each_pair's_order": {"agree": 18, "disagree": 0, "too_close_to_tell": 18}, "mean_difference": 0.0, "mean_absolute_difference_as_percent_of_the_mean_size": 0.0, "mean_absolute_difference_in_changes_between_members_as_percent_of_their_mean_size": 0.0}}}, {"quantity": "the gap between the cell's own filled and empty bands, at the undoped lattice, in eV", "methods_and_checks": ["Plane-wave PAW calculations in VASP 6.6.1 (our patched build) of ordered supercells with the undoped lattice, on r²SCAN's structures (with rVV10 in a layered host), with no spin–orbit coupling. Our own script unfolds their bands onto the host's. It's over the k-points that were run, and counts the dopant's own bands. It's negative where they overlap, and isn't given where the carriers are clearly free or a band is partly filled."], "members": [{"member": "Si", "HSE06": 3.264, "r²SCAN": 2.234, "TASK": 2.641, "LAK": 2.438}, {"member": "Ge", "HSE06": 3.345, "r²SCAN": 2.309, "TASK": 2.725, "LAK": 2.52}, {"member": "Zr", "note": "Some starts went lower by distorting the host throughout the cell, and those forms weren't taken.", "HSE06": 3.378, "r²SCAN": 2.343, "TASK": 2.772, "LAK": 2.559}, {"member": "Nb", "note": "Some starts went lower by distorting the host throughout the cell, and those forms weren't taken."}, {"member": "Mo", "note": "Another site or form lies close, and the other methods might prefer it. In r²SCAN, TASK and LAK it has a moment. In r²SCAN, TASK and LAK its carriers are neither clearly free nor clearly bound. In r²SCAN, TASK and LAK a band edge isn't well defined."}, {"member": "Sn", "note": "Some starts went lower by distorting the host throughout the cell, and those forms weren't taken.", "HSE06": 3.398, "r²SCAN": 2.357, "TASK": 2.78, "LAK": 2.572}, {"member": "Sb", "note": "Some starts went lower by distorting the host throughout the cell, and those forms weren't taken."}, {"member": "Ce", "note": "Some starts went lower by distorting the host throughout the cell, and those forms weren't taken.", "HSE06": 3.41, "r²SCAN": 2.368, "TASK": 2.797, "LAK": 2.585}, {"member": "Hf", "note": "Some starts went lower by distorting the host throughout the cell, and those forms weren't taken.", "HSE06": 3.376, "r²SCAN": 2.341, "TASK": 2.769, "LAK": 2.557}, {"member": "Ta", "note": "Some starts went lower by distorting the host throughout the cell, and those forms weren't taken."}], "agreement": {"margin": 0.01, "all methods": {"on_each_member's_sign": {"agree": 6, "disagree": 0}, "on_each_pair's_order": {"agree": 13, "disagree": 0, "too_close_to_tell": 2}}, "r²SCAN against HSE06": {"on_each_member's_sign": {"agree": 6, "disagree": 0}, "on_each_pair's_order": {"agree": 14, "disagree": 0, "too_close_to_tell": 1}, "mean_difference": -1.04, "mean_absolute_difference_as_percent_of_the_mean_size": 30.8, "mean_absolute_difference_in_changes_between_members_as_percent_of_their_mean_size": 8.9}, "TASK against HSE06": {"on_each_member's_sign": {"agree": 6, "disagree": 0}, "on_each_pair's_order": {"agree": 13, "disagree": 0, "too_close_to_tell": 2}, "mean_difference": -0.615, "mean_absolute_difference_as_percent_of_the_mean_size": 18.3, "mean_absolute_difference_in_changes_between_members_as_percent_of_their_mean_size": 14.5}, "LAK against HSE06": {"on_each_member's_sign": {"agree": 6, "disagree": 0}, "on_each_pair's_order": {"agree": 14, "disagree": 0, "too_close_to_tell": 1}, "mean_difference": -0.823, "mean_absolute_difference_as_percent_of_the_mean_size": 24.5, "mean_absolute_difference_in_changes_between_members_as_percent_of_their_mean_size": 6.3}}}, {"quantity": "the change in the gap between the host's band edges, at the undoped lattice, in eV", "methods_and_checks": ["Plane-wave PAW calculations in VASP 6.6.1 (our patched build) of ordered supercells with the undoped lattice, on r²SCAN's structures (with rVV10 in a layered host), with no spin–orbit coupling. Our own script unfolds their bands onto the host's. None of these functionals has the carriers' dynamical screening, which narrows a real doped crystal's gap, and only the hybrid has part of their exchange. The gap's narrowing by carriers missed our check: for Si in β-Ga₂O₃ and Zn in GaAs, HSE06 gave only about 12% of that inferred from measurements, and the meta-GGAs about 5%. For 11 isovalent dopants in tetrahedral hosts and In₂O₃, HSE06's change of gap, with the lattice free, always had the measured sign, and a median error of 0.02 eV, or 18% (15 to 34% in the meta-GGAs). It missed our check on the differences between one host's dopants. The array's shape matters. For 147 dopants in two shapes of cell, scaled to one concentration, r²SCAN's change of gap differed by a median of 0.012 eV (28% of it), and for one in ten by over 0.04 eV, or more than its own size. The edges are the host's own, at R and at Γ, and each is the mean of any states that the dopant splits, at one k-point of the cell. Its own states, a split-off one or another valley may lie further into the gap."], "members": [{"member": "Si", "HSE06": -0.027, "r²SCAN": -0.03, "TASK": -0.043, "LAK": -0.038}, {"member": "Ge", "HSE06": 0.039, "r²SCAN": 0.03, "TASK": 0.021, "LAK": 0.027}, {"member": "Zr", "note": "Some starts went lower by distorting the host throughout the cell, and those forms weren't taken.", "HSE06": 0.073, "r²SCAN": 0.065, "TASK": 0.068, "LAK": 0.067}, {"member": "Nb", "note": "Some starts went lower by distorting the host throughout the cell, and those forms weren't taken.", "HSE06": 0.051, "r²SCAN": 0.093, "TASK": 0.108, "LAK": 0.091}, {"member": "Mo", "note": "Another site or form lies close, and the other methods might prefer it. In r²SCAN, TASK and LAK it has a moment. In r²SCAN, TASK and LAK its carriers are neither clearly free nor clearly bound. In r²SCAN, TASK and LAK a band edge isn't well defined."}, {"member": "Sn", "note": "Some starts went lower by distorting the host throughout the cell, and those forms weren't taken.", "HSE06": 0.093, "r²SCAN": 0.078, "TASK": 0.075, "LAK": 0.079}, {"member": "Sb", "note": "Some starts went lower by distorting the host throughout the cell, and those forms weren't taken.", "HSE06": 0.164, "r²SCAN": 0.187, "TASK": 0.202, "LAK": 0.187}, {"member": "Ce", "note": "Some starts went lower by distorting the host throughout the cell, and those forms weren't taken.", "HSE06": 0.108, "r²SCAN": 0.094, "TASK": 0.098, "LAK": 0.097}, {"member": "Hf", "note": "Some starts went lower by distorting the host throughout the cell, and those forms weren't taken.", "HSE06": 0.07, "r²SCAN": 0.063, "TASK": 0.065, "LAK": 0.065}, {"member": "Ta", "note": "Some starts went lower by distorting the host throughout the cell, and those forms weren't taken.", "HSE06": 0.09, "r²SCAN": 0.127, "TASK": 0.147, "LAK": 0.13}, {"member": "W", "r²SCAN": 0.068, "TASK": 0.086, "LAK": 0.069}], "agreement": {"margin": 0.01, "all methods": {"on_each_member's_sign": {"agree": 10, "disagree": 0}, "on_each_pair's_order": {"agree": 33, "disagree": 4, "too_close_to_tell": 8}}, "TASK against r²SCAN": {"on_each_member's_sign": {"agree": 10, "disagree": 0}, "on_each_pair's_order": {"agree": 38, "disagree": 0, "too_close_to_tell": 7}, "mean_difference": 0.0052, "mean_absolute_difference_as_percent_of_the_mean_size": 12.2, "mean_absolute_difference_in_changes_between_members_as_percent_of_their_mean_size": 21.4}, "LAK against r²SCAN": {"on_each_member's_sign": {"agree": 10, "disagree": 0}, "on_each_pair's_order": {"agree": 40, "disagree": 0, "too_close_to_tell": 5}, "mean_difference": -0.0001, "mean_absolute_difference_as_percent_of_the_mean_size": 3.0, "mean_absolute_difference_in_changes_between_members_as_percent_of_their_mean_size": 5.8}, "HSE06 against r²SCAN": {"on_each_member's_sign": {"agree": 9, "disagree": 0}, "on_each_pair's_order": {"agree": 29, "disagree": 4, "too_close_to_tell": 3}, "mean_difference": -0.00511, "mean_absolute_difference_as_percent_of_the_mean_size": 20.6, "mean_absolute_difference_in_changes_between_members_as_percent_of_their_mean_size": 36.0}}}, {"quantity": "the change in the gap once the lattice is free, in eV", "methods_and_checks": ["Plane-wave PAW calculations in VASP 6.6.1 (our patched build) of ordered supercells with the undoped lattice, on r²SCAN's structures (with rVV10 in a layered host), with no spin–orbit coupling. Our own script unfolds their bands onto the host's. None of these functionals has the carriers' dynamical screening, which narrows a real doped crystal's gap, and only the hybrid has part of their exchange. The gap's narrowing by carriers missed our check: for Si in β-Ga₂O₃ and Zn in GaAs, HSE06 gave only about 12% of that inferred from measurements, and the meta-GGAs about 5%. For 11 isovalent dopants in tetrahedral hosts and In₂O₃, HSE06's change of gap, with the lattice free, always had the measured sign, and a median error of 0.02 eV, or 18% (15 to 34% in the meta-GGAs). It missed our check on the differences between one host's dopants. The array's shape matters. For 147 dopants in two shapes of cell, scaled to one concentration, r²SCAN's change of gap differed by a median of 0.012 eV (28% of it), and for one in ten by over 0.04 eV, or more than its own size. The edges are the host's own, at R and at Γ, and each is the mean of any states that the dopant splits, at one k-point of the cell. Its own states, a split-off one or another valley may lie further into the gap. To that is added the undoped host's change of gap, in r²SCAN, under the strain that would free the doped cell."], "members": [{"member": "Si", "HSE06": 0.0, "r²SCAN": -0.002, "TASK": -0.016, "LAK": -0.011}, {"member": "Ge", "HSE06": 0.051, "r²SCAN": 0.042, "TASK": 0.033, "LAK": 0.039}, {"member": "Zr", "note": "Some starts went lower by distorting the host throughout the cell, and those forms weren't taken.", "HSE06": 0.046, "r²SCAN": 0.039, "TASK": 0.042, "LAK": 0.04}, {"member": "Nb", "note": "Some starts went lower by distorting the host throughout the cell, and those forms weren't taken.", "HSE06": 0.036, "r²SCAN": 0.079, "TASK": 0.093, "LAK": 0.076}, {"member": "Mo", "note": "Another site or form lies close, and the other methods might prefer it. In r²SCAN, TASK and LAK it has a moment. In r²SCAN, TASK and LAK its carriers are neither clearly free nor clearly bound. In r²SCAN, TASK and LAK a band edge isn't well defined."}, {"member": "Sn", "note": "Some starts went lower by distorting the host throughout the cell, and those forms weren't taken.", "HSE06": 0.076, "r²SCAN": 0.061, "TASK": 0.058, "LAK": 0.062}, {"member": "Sb", "note": "Some starts went lower by distorting the host throughout the cell, and those forms weren't taken.", "HSE06": 0.15, "r²SCAN": 0.173, "TASK": 0.189, "LAK": 0.174}, {"member": "Ce", "note": "Some starts went lower by distorting the host throughout the cell, and those forms weren't taken.", "HSE06": 0.053, "r²SCAN": 0.039, "TASK": 0.043, "LAK": 0.042}, {"member": "Hf", "note": "Some starts went lower by distorting the host throughout the cell, and those forms weren't taken.", "HSE06": 0.049, "r²SCAN": 0.041, "TASK": 0.043, "LAK": 0.043}, {"member": "Ta", "note": "Some starts went lower by distorting the host throughout the cell, and those forms weren't taken.", "HSE06": 0.075, "r²SCAN": 0.111, "TASK": 0.132, "LAK": 0.115}, {"member": "W", "r²SCAN": 0.056, "TASK": 0.074, "LAK": 0.057}], "agreement": {"margin": 0.01, "all methods": {"on_each_member's_sign": {"agree": 9, "disagree": 0, "too_close_to_tell": 1}, "on_each_pair's_order": {"agree": 32, "disagree": 4, "too_close_to_tell": 9}}, "TASK against r²SCAN": {"on_each_member's_sign": {"agree": 9, "disagree": 0, "too_close_to_tell": 1}, "on_each_pair's_order": {"agree": 38, "disagree": 0, "too_close_to_tell": 7}, "mean_difference": 0.0052, "mean_absolute_difference_as_percent_of_the_mean_size": 16.2, "mean_absolute_difference_in_changes_between_members_as_percent_of_their_mean_size": 27.0}, "LAK against r²SCAN": {"on_each_member's_sign": {"agree": 9, "disagree": 0, "too_close_to_tell": 1}, "on_each_pair's_order": {"agree": 38, "disagree": 0, "too_close_to_tell": 7}, "mean_difference": -0.0002, "mean_absolute_difference_as_percent_of_the_mean_size": 4.4, "mean_absolute_difference_in_changes_between_members_as_percent_of_their_mean_size": 7.8}, "HSE06 against r²SCAN": {"on_each_member's_sign": {"agree": 8, "disagree": 0, "too_close_to_tell": 1}, "on_each_pair's_order": {"agree": 24, "disagree": 4, "too_close_to_tell": 8}, "mean_difference": -0.00522, "mean_absolute_difference_as_percent_of_the_mean_size": 26.7, "mean_absolute_difference_in_changes_between_members_as_percent_of_their_mean_size": 44.5}}}, {"quantity": "the lattice's mean linear strain over the dopants' density, in Å³", "methods_and_checks": [{"for": ["Si", "Ge", "Zr", "Nb", "Sn", "Sb", "Ce", "Hf", "Ta", "W"], "about": "r²SCAN in VASP 6.6.1 (our patched build): the stress of an ordered supercell, relaxed at the undoped lattice, over the host's stiffness. Against measured lattices, for 17 dopants in Si, Ge, diamond, GaAs, GaSb and two oxides, the median error in the strain over the dopants' density was 0.25 Å³, or 9%, with every sign right, which passed our check. In those oxides, Nb's in SrTiO₃ was 1% too large, and Sn's in In₂O₃ 37% too small. It has no layered host."}, {"for": ["Mo"], "about": "r²SCAN in VASP 6.6.1 (our patched build): the stress of an ordered supercell, relaxed at the undoped lattice, over the host's stiffness. Against measured lattices, for 17 dopants in Si, Ge, diamond, GaAs, GaSb and two oxides, the median error in the strain over the dopants' density was 0.25 Å³, or 9%, with every sign right, which passed our check. In those oxides, Nb's in SrTiO₃ was 1% too large, and Sn's in In₂O₃ 37% too small. It has no layered host. "}], "members": [{"member": "Si", "r²SCAN": -3.84}, {"member": "Ge", "r²SCAN": -1.66}, {"member": "Zr", "note": "Some starts went lower by distorting the host throughout the cell, and those forms weren't taken.", "r²SCAN": 3.74}, {"member": "Nb", "note": "Some starts went lower by distorting the host throughout the cell, and those forms weren't taken.", "r²SCAN": 2.1}, {"member": "Mo", "note": "Another site or form lies close, and the other methods might prefer it. In r²SCAN, TASK and LAK it has a moment. In r²SCAN, TASK and LAK its carriers are neither clearly free nor clearly bound. In r²SCAN, TASK and LAK a band edge isn't well defined.", "r²SCAN": 1.26}, {"member": "Sn", "note": "Some starts went lower by distorting the host throughout the cell, and those forms weren't taken.", "r²SCAN": 2.41}, {"member": "Sb", "note": "Some starts went lower by distorting the host throughout the cell, and those forms weren't taken.", "r²SCAN": 1.87}, {"member": "Ce", "note": "Some starts went lower by distorting the host throughout the cell, and those forms weren't taken.", "r²SCAN": 7.77}, {"member": "Hf", "note": "Some starts went lower by distorting the host throughout the cell, and those forms weren't taken.", "r²SCAN": 3.05}, {"member": "Ta", "note": "Some starts went lower by distorting the host throughout the cell, and those forms weren't taken.", "r²SCAN": 2.23}, {"member": "W", "r²SCAN": 1.71}]}, {"quantity": "the scattering potential for electrons, in eV Å³", "methods_and_checks": ["Plane-wave PAW calculations in VASP 6.6.1 (our patched build) of ordered supercells with the undoped lattice, on r²SCAN's structures (with rVV10 in a layered host), with no spin–orbit coupling. Our own script unfolds their bands onto the host's. The array folds host states near the conduction edge onto each other, and the dopant's self-consistent potential mixes them. The scattering potential is the root-mean-square matrix element between those that first become nearly level, about 0.09 eV from the edge and 0.80 Å⁻¹ apart, times the cell's volume. Where a second band is nearly level at the same wavevector, the mean includes the element with it too, which may be zero by symmetry. In the Born approximation the rate of scattering between them goes as its square. It isn't a mobility, and says nothing of scattering between other states. It's left out where the dopant mixes them strongly with further levels. It hasn't been checked against measurements."], "members": [{"member": "Si", "HSE06": 60.0, "r²SCAN": 51.0, "TASK": 56.0, "LAK": 44.0}, {"member": "Ge", "HSE06": 85.0, "r²SCAN": 75.0, "TASK": 77.0, "LAK": 70.0}, {"member": "Zr", "note": "Some starts went lower by distorting the host throughout the cell, and those forms weren't taken.", "HSE06": 69.0, "r²SCAN": 68.0, "TASK": 70.0, "LAK": 69.0}, {"member": "Nb", "note": "Some starts went lower by distorting the host throughout the cell, and those forms weren't taken.", "HSE06": 34.0, "r²SCAN": 23.0, "TASK": 23.0, "LAK": 25.0}, {"member": "Sn", "note": "Some starts went lower by distorting the host throughout the cell, and those forms weren't taken.", "HSE06": 130.0, "r²SCAN": 120.0, "TASK": 120.0, "LAK": 120.0}, {"member": "Sb", "note": "Some starts went lower by distorting the host throughout the cell, and those forms weren't taken.", "HSE06": 57.0, "r²SCAN": 41.0, "TASK": 43.0, "LAK": 39.0}, {"member": "Ce", "note": "Some starts went lower by distorting the host throughout the cell, and those forms weren't taken.", "HSE06": 120.0, "r²SCAN": 120.0, "TASK": 120.0, "LAK": 120.0}, {"member": "Hf", "note": "Some starts went lower by distorting the host throughout the cell, and those forms weren't taken.", "HSE06": 75.0, "r²SCAN": 73.0, "TASK": 76.0, "LAK": 75.0}, {"member": "Ta", "note": "Some starts went lower by distorting the host throughout the cell, and those forms weren't taken.", "HSE06": 8.0, "r²SCAN": 4.0, "TASK": 2.0, "LAK": 4.0}, {"member": "W", "r²SCAN": 85.0, "TASK": 82.0, "LAK": 85.0}], "agreement": {"margin": 10.0, "all methods": {"on_each_member's_sign": {"agree": 9, "disagree": 0, "too_close_to_tell": 1}, "on_each_pair's_order": {"agree": 37, "disagree": 0, "too_close_to_tell": 8}}, "TASK against r²SCAN": {"on_each_member's_sign": {"agree": 9, "disagree": 0, "too_close_to_tell": 1}, "on_each_pair's_order": {"agree": 38, "disagree": 0, "too_close_to_tell": 7}, "mean_difference": 0.9, "mean_absolute_difference_as_percent_of_the_mean_size": 2.9, "mean_absolute_difference_in_changes_between_members_as_percent_of_their_mean_size": 6.2}, "LAK against r²SCAN": {"on_each_member's_sign": {"agree": 9, "disagree": 0, "too_close_to_tell": 1}, "on_each_pair's_order": {"agree": 38, "disagree": 0, "too_close_to_tell": 7}, "mean_difference": -0.9, "mean_absolute_difference_as_percent_of_the_mean_size": 2.9, "mean_absolute_difference_in_changes_between_members_as_percent_of_their_mean_size": 7.2}, "HSE06 against r²SCAN": {"on_each_member's_sign": {"agree": 8, "disagree": 0, "too_close_to_tell": 1}, "on_each_pair's_order": {"agree": 30, "disagree": 0, "too_close_to_tell": 6}, "mean_difference": 7.0, "mean_absolute_difference_as_percent_of_the_mean_size": 11.0, "mean_absolute_difference_in_changes_between_members_as_percent_of_their_mean_size": 13.7}}}, {"quantity": "the Fermi level's depth into the conduction band, in eV", "methods_and_checks": ["Plane-wave PAW calculations in VASP 6.6.1 (our patched build) of ordered supercells with the undoped lattice, on r²SCAN's structures (with rVV10 in a layered host), with no spin–orbit coupling. Our own script unfolds their bands onto the host's. The rise of the absorption edge, or of the Fermi level over the valence edge, missed our check: for 10 donors in oxides and GaN, HSE06's was always above the measured one, by a median of 0.24 eV, or 82%, and the meta-GGAs' by 0.23 to 0.29 eV. It had the right order in 39 of the 41 pairs of one lab's samples that differ by over 0.05 eV. Between two shapes of cell, for 120 donors and acceptors in r²SCAN, the dopant's effect on the Fermi level differed by a median of 0.006 eV (2% of its depth), and for one in ten by over 0.04 eV (9%). Its effect on the mass differed by under 4% of the mass for nine in ten."], "members": [{"member": "Nb", "note": "Some starts went lower by distorting the host throughout the cell, and those forms weren't taken.", "HSE06": 0.186, "r²SCAN": 0.159, "TASK": 0.146, "LAK": 0.156}, {"member": "Sb", "note": "Some starts went lower by distorting the host throughout the cell, and those forms weren't taken.", "HSE06": 0.179, "r²SCAN": 0.152, "TASK": 0.142, "LAK": 0.148}, {"member": "Ta", "note": "Some starts went lower by distorting the host throughout the cell, and those forms weren't taken.", "HSE06": 0.182, "r²SCAN": 0.156, "TASK": 0.142, "LAK": 0.152}, {"member": "W", "r²SCAN": 0.273, "TASK": 0.258, "LAK": 0.266}], "agreement": {"margin": 0.03, "all methods": {"on_each_member's_sign": {"agree": 4, "disagree": 0}, "on_each_pair's_order": {"agree": 3, "disagree": 0, "too_close_to_tell": 3}}, "TASK against r²SCAN": {"on_each_member's_sign": {"agree": 4, "disagree": 0}, "on_each_pair's_order": {"agree": 3, "disagree": 0, "too_close_to_tell": 3}, "mean_difference": -0.013, "mean_absolute_difference_as_percent_of_the_mean_size": 7.0, "mean_absolute_difference_in_changes_between_members_as_percent_of_their_mean_size": 4.4}, "LAK against r²SCAN": {"on_each_member's_sign": {"agree": 4, "disagree": 0}, "on_each_pair's_order": {"agree": 3, "disagree": 0, "too_close_to_tell": 3}, "mean_difference": -0.0045, "mean_absolute_difference_as_percent_of_the_mean_size": 2.4, "mean_absolute_difference_in_changes_between_members_as_percent_of_their_mean_size": 3.3}, "HSE06 against r²SCAN": {"on_each_member's_sign": {"agree": 3, "disagree": 0}, "on_each_pair's_order": {"agree": 0, "disagree": 0, "too_close_to_tell": 3}, "mean_difference": 0.0267, "mean_absolute_difference_as_percent_of_the_mean_size": 17.1, "mean_absolute_difference_in_changes_between_members_as_percent_of_their_mean_size": null}}}, {"quantity": "the electrons' optical mass, in free electron masses", "methods_and_checks": ["Plane-wave PAW calculations in VASP 6.6.1 (our patched build) of ordered supercells with the undoped lattice, on r²SCAN's structures (with rVV10 in a layered host), with no spin–orbit coupling. Our own script unfolds their bands onto the host's. The masses missed our check against measured plasma energies: for 10 pairs of host and dopant, HSE06's median error was 32%, and the meta-GGAs' 19 to 34%. In HSE06, Mo in In₂O₃ got no mass, and counts as a miss. P in Ge was within 1%, Sn in In₂O₃ about 10% too light, C in GaAs 45% too heavy, and Nb in SrTiO₃ 65% too light. Two labs' masses for Al in ZnO themselves differ by a factor of 1.8. Between two shapes of cell, for 120 donors and acceptors in r²SCAN, the dopant's effect on the Fermi level differed by a median of 0.006 eV (2% of its depth), and for one in ten by over 0.04 eV (9%). Its effect on the mass differed by under 4% of the mass for nine in ten."], "members": [{"member": "Nb", "note": "Some starts went lower by distorting the host throughout the cell, and those forms weren't taken.", "HSE06": 0.658, "r²SCAN": 0.714, "TASK": 0.734, "LAK": 0.744}, {"member": "Sb", "note": "Some starts went lower by distorting the host throughout the cell, and those forms weren't taken.", "HSE06": 0.706, "r²SCAN": 0.769, "TASK": 0.791, "LAK": 0.803}, {"member": "Ta", "note": "Some starts went lower by distorting the host throughout the cell, and those forms weren't taken.", "HSE06": 0.665, "r²SCAN": 0.723, "TASK": 0.747, "LAK": 0.755}, {"member": "W", "r²SCAN": 0.766, "TASK": 0.781, "LAK": 0.8}], "agreement": {"margin": 0.06, "all methods": {"on_each_member's_sign": {"agree": 4, "disagree": 0}, "on_each_pair's_order": {"agree": 0, "disagree": 0, "too_close_to_tell": 6}}, "TASK against r²SCAN": {"on_each_member's_sign": {"agree": 4, "disagree": 0}, "on_each_pair's_order": {"agree": 0, "disagree": 0, "too_close_to_tell": 6}, "mean_difference": 0.0203, "mean_absolute_difference_as_percent_of_the_mean_size": 2.7, "mean_absolute_difference_in_changes_between_members_as_percent_of_their_mean_size": null}, "LAK against r²SCAN": {"on_each_member's_sign": {"agree": 4, "disagree": 0}, "on_each_pair's_order": {"agree": 0, "disagree": 0, "too_close_to_tell": 6}, "mean_difference": 0.0325, "mean_absolute_difference_as_percent_of_the_mean_size": 4.4, "mean_absolute_difference_in_changes_between_members_as_percent_of_their_mean_size": null}, "HSE06 against r²SCAN": {"on_each_member's_sign": {"agree": 3, "disagree": 0}, "on_each_pair's_order": {"agree": 0, "disagree": 0, "too_close_to_tell": 3}, "mean_difference": -0.059, "mean_absolute_difference_as_percent_of_the_mean_size": 8.0, "mean_absolute_difference_in_changes_between_members_as_percent_of_their_mean_size": null}}}, {"quantity": "the electrons' optical mass over that of the undoped host's rigid bands with as many, less one, in %", "methods_and_checks": ["Plane-wave PAW calculations in VASP 6.6.1 (our patched build) of ordered supercells with the undoped lattice, on r²SCAN's structures (with rVV10 in a layered host), with no spin–orbit coupling. Our own script unfolds their bands onto the host's. Between two shapes of cell, for 120 donors and acceptors in r²SCAN, the dopant's effect on the Fermi level differed by a median of 0.006 eV (2% of its depth), and for one in ten by over 0.04 eV (9%). Its effect on the mass differed by under 4% of the mass for nine in ten."], "members": [{"member": "Nb", "note": "Some starts went lower by distorting the host throughout the cell, and those forms weren't taken.", "HSE06": -4.0, "r²SCAN": -2.0, "TASK": -3.0, "LAK": -3.0}, {"member": "Sb", "note": "Some starts went lower by distorting the host throughout the cell, and those forms weren't taken.", "HSE06": 2.0, "r²SCAN": 5.0, "TASK": 5.0, "LAK": 5.0}, {"member": "Ta", "note": "Some starts went lower by distorting the host throughout the cell, and those forms weren't taken.", "HSE06": -3.0, "r²SCAN": -1.0, "TASK": -1.0, "LAK": -1.0}, {"member": "W", "r²SCAN": -2.0, "TASK": -2.0, "LAK": -2.0}], "agreement": {"margin": 8.0, "all methods": {"on_each_member's_sign": {"agree": 0, "disagree": 0, "too_close_to_tell": 4}, "on_each_pair's_order": {"agree": 0, "disagree": 0, "too_close_to_tell": 6}}, "TASK against r²SCAN": {"on_each_member's_sign": {"agree": 0, "disagree": 0, "too_close_to_tell": 4}, "on_each_pair's_order": {"agree": 0, "disagree": 0, "too_close_to_tell": 6}, "mean_difference": -0.25, "mean_absolute_difference_as_percent_of_the_mean_size": null, "mean_absolute_difference_in_changes_between_members_as_percent_of_their_mean_size": null}, "LAK against r²SCAN": {"on_each_member's_sign": {"agree": 0, "disagree": 0, "too_close_to_tell": 4}, "on_each_pair's_order": {"agree": 0, "disagree": 0, "too_close_to_tell": 6}, "mean_difference": -0.25, "mean_absolute_difference_as_percent_of_the_mean_size": null, "mean_absolute_difference_in_changes_between_members_as_percent_of_their_mean_size": null}, "HSE06 against r²SCAN": {"on_each_member's_sign": {"agree": 0, "disagree": 0, "too_close_to_tell": 3}, "on_each_pair's_order": {"agree": 0, "disagree": 0, "too_close_to_tell": 3}, "mean_difference": -2.33, "mean_absolute_difference_as_percent_of_the_mean_size": null, "mean_absolute_difference_in_changes_between_members_as_percent_of_their_mean_size": null}}}]}